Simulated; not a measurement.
{"formula": "UAm3O7", "space_group": "Cmcm", "property": "magnetic ground state among collinear orders", "method": {"name": "r²SCAN+U (U = 1 eV on uranium)", "program": "dft", "known_error": "On oxides and halides of Ce and uranium we have tested it on only two measured magnets, which are too few to give its error."}, "notes": ["The moments are spins alone, and a site's is that within a sphere whose radius is about 0.4 of its atom's shortest bond.", "A label such as Am1 counts that element's sites, in the structure's order.", "The values with spin–orbit coupling rest on a further run, with no atom moved and the spins started along c. All the others leave it out. A small change in an actinide's spin doesn't show that the coupling matters little.", "Nearly all the compounds of Am from which the hull is built are copies of like elements' compounds, so a missing competing phase is likelier than usual.", "A partly filled 5f shell has several states in r²SCAN, and a calculation can end in one that is up to 0.1 eV per atom above the lowest, with another gap and another ranking of the magnetic orders. In our tests against measurement, r²SCAN bound trivalent americium too weakly, by about 0.8 eV for each Am atom, and tetravalent by 0.4. So it can make americium divalent where it really isn't.", "r²SCAN puts the filled 5f levels of americium too high and the empty ones too low, so the real gap may be much wider than r²SCAN's, as it was by 1.5 to 2 eV in our tests of three dioxides."], "caution": "Some of these results are doubtful; see the notes after them.", "values": {"magnetic_order": "ferromagnetic", "kind_of_order_is_decided_in_this_method": true, "net_moment_μB_per_formula_unit": 19.0, "magnetisation_T": 1.33, "site_moments_μB": {"U": 0.96, "Am1": 5.57, "Am2": 5.34, "O1": -0.05, "O2": -0.11, "O3": -0.08, "O4": -0.06}, "with_spin_orbit": {"sizes_of_spin_moments_μB": {"U": 0.9, "Am": {"from": 5.14, "to": 5.39}}, "net_spin_moment_μB_per_formula_unit": 18.44}, "without_it_on_the_same_k_points": {"sizes_of_spin_moments_μB": {"U": 0.96, "Am": {"from": 5.34, "to": 5.57}}, "net_spin_moment_μB_per_formula_unit": 19.0}, "list_of_orders": [{"order": "parallel spins", "energy_meV_per_magnetic_atom": 0}, {"order": "spins opposed in none of the Am2–Am2 pairs at 3.59 Å, 1/4 of the Am2–U pairs at 3.74 Å and none of the Am1–U pairs at 3.80 Å", "energy_meV_per_magnetic_atom": 2.9}, {"order": "spins opposed in none of the Am2–Am2 pairs at 3.59 Å, all of the Am2–U pairs at 3.74 Å and none of the Am1–U pairs at 3.80 Å", "energy_meV_per_magnetic_atom": 3.7}, {"order": "spins opposed in all of the Am2–Am2 pairs at 3.59 Å, half of the Am2–U pairs at 3.74 Å and none of the Am1–U pairs at 3.80 Å", "energy_meV_per_magnetic_atom": 8.0}, {"order": "Am opposed to U (spins opposed in none of the Am2–Am2 pairs at 3.59 Å, all of the Am2–U pairs at 3.74 Å and all of the Am1–U pairs at 3.80 Å)", "energy_meV_per_magnetic_atom": 8.5}]}, "structure": {"cell": {"a": 7.603, "b": 11.005, "c": 7.95}, "sites": [["U", "4a", 0, 0, 0], ["Am", "4b", 0, 0.5, 0], ["Am", "8g", 0.2358, 0.2371, 0.25], ["O", "4c", 0, 0.0858, 0.25], ["O", "4c", 0, 0.3642, 0.25], ["O", "4c", 0, 0.6295, 0.25], ["O", "16h", 0.2124, 0.1237, 0.5288]], "relaxed_in": "r²SCAN+U (U = 1 eV on uranium)", "starting_structure": "a guess, made by putting other elements into another crystal's structure, with its cell estimated from like compounds, by learned potentials and a fit to DFT's volumes"}, "ground_state": {"method": "r²SCAN+U", "program": "dft", "energy_above_hull_meV_per_atom": 3}, "notes_on_the_results": {"notes": ["By their coarse meshes of k-points, the list's energies can be several meV off.", "One compound that might be among its lowest competing phases, U₉AmO₂₀ (structure by analogy, space group P-1, with 30 atoms in its primitive cell), went uncalculated, so the energy above the hull may be too low.", "The moments on uranium and americium are the spins alone, without the orbital moment, which opposes the spin and is usually as large or larger. The real moments on uranium and americium, and their order, may be quite different, or they may vanish.", "This is the lowest state found from 39 collinear starts. The list's distances and energies, per U or Am atom, are from rougher runs with fewer k-points, on the structure relaxed from parallel spins. With the full k-points, and relaxed only where that promised a gain, the best other state of short period (spins opposed in none of the Am2–Am2 pairs at 3.59 Å, half of Am2–U at 3.74 Å and none of Am1–U at 3.80 Å) lies 5.5 meV per U or Am atom higher. An order that turns over less often, as with two layers up and two down, or unevenly, as with one spin in four, lies closer to parallel spins, at +2.8 meV per U or Am atom with the full k-points, but isn't counted as the best other state. At least one more order whose period is longer than the shortest in its direction lies closer too, and isn't counted either. The list leaves out further states, from +4.2 up.", "The electrons with a U may settle in several states, and this is the lowest that a search found in this cell."]}}